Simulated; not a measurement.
{"formula": "SrMgSn6", "space_group": "Amm2", "property": "Mössbauer parameters", "of": {"nucleus": "119Sn"}, "method": {"name": "r²SCAN", "program": "dft", "known_error": "In our tests its isomer shifts missed 27 measured ones by 0.12 mm/s on average, and its splittings were typically a quarter off, and too large for tin(II)."}, "notes": ["The parameters are for atoms at rest. Velocities are for the γ ray of 23.87 keV. The splitting has the sign of eQVzz, for the excited level's tabulated quadrupole moment Q of −132 mb (Stone, IAEA, INDC(NDS)-0833, 2021). A site's number counts its element's sites in the structure's order.", "The isomer shift is against CaSnO₃ or SnO₂, from the density at the nucleus by a straight line that is fitted to the measured shifts of 27 sites. How well it ranks similar crystals hasn't been tested.", "Spin–orbit coupling is left out, which can move the gradients at and beside Sn. In our tests it moved some heavy elements' by next to nothing, and Bi's in Bi₂Se₃ by over half.", "Where the asymmetry is near 1, the signs and Vzz's axis say little.", "The remaining notes are on the crystal's structure and ground state.", "r²SCAN puts grey tin, the reference for Sn, about 0.1 eV per atom too far below white tin, the metal (against the real difference in Mehl et al., arXiv:2010.07168). So a metal's formation energy can be about 0.1 eV too high for each Sn atom, as our fit to measured intermetallics also finds, with a wide scatter. That changes its energy above the hull only where elemental Sn is a competing phase."], "values": {"sites": {"Sn1": {"isomer_shift_mm_per_s": 2.67, "quadrupole_splitting_mm_per_s": 0.6, "Vzz_1e21_V_per_m2": -6.46, "asymmetry": 0.88, "Vzz_axis": "along a"}, "Sn2": {"isomer_shift_mm_per_s": 2.52, "quadrupole_splitting_mm_per_s": 1.16, "Vzz_1e21_V_per_m2": -14.0, "asymmetry": 0.09, "Vzz_axis": "along c"}, "Sn3": {"isomer_shift_mm_per_s": 2.38, "quadrupole_splitting_mm_per_s": 0.87, "Vzz_1e21_V_per_m2": -9.64, "asymmetry": 0.75, "Vzz_axis": "at 65° to its shortest bond (to Mg)"}, "Sn4": {"isomer_shift_mm_per_s": 2.58, "quadrupole_splitting_mm_per_s": 0.75, "Vzz_1e21_V_per_m2": -8.35, "asymmetry": 0.72, "Vzz_axis": "at 18° to its shortest bond (to Sn)"}}, "mean_isomer_shift_mm_per_s": 2.52}, "structure": {"cell": {"a": 4.529, "b": 8.619, "c": 11.874}, "sites": [["Sr", "2a", 0, 0, 0], ["Mg", "2b", 0.5, 0, 0.2638], ["Sn", "2a", 0, 0, 0.456], ["Sn", "2b", 0.5, 0, 0.7816], ["Sn", "4d", 0, 0.2399, 0.2622], ["Sn", "4e", 0.5, 0.218, 0.5853]], "relaxed_in": "r²SCAN", "starting_structure": "a calculated one from the Alexandria database"}, "ground_state": {"method": "r²SCAN", "program": "dft", "energy_above_hull_meV_per_atom": 139, "magnetic_order": "none"}, "notes_on_the_results": {"notes": ["By Löwdin's projections, Sn2's valence shell holds 1.52 s and 2.45 p electrons, of which the p orbital along the axis of Vzz holds 0.93 electrons, and the two across it 0.76 each on average; Sn3's valence shell holds 1.55 s and 2.77 p electrons, of which the p orbital along the axis of Vzz holds 1.02 electrons, and the two across it 0.88 each on average; Sn4's valence shell holds 1.57 s and 2.57 p electrons, of which the p orbital along the axis of Vzz holds 0.91 electrons, and the two across it 0.83 each on average. These counts move charge from anions to cations, so they compare only between sites with like neighbours, and to about 0.03 electron. In our tests an imbalance of under 0.2 electron followed the gradient poorly. In a few test crystals an s electron was worth about +3.6 mm/s of shift, and a p electron −0.4."]}, "run_times": {"this_property": ["r²SCAN single point with electric field gradients, 2 runs (8 atoms): 20 s (864 k-points) and 30 s (1,728 k-points) on 16 vCPUs (AMD EPYC).", "r²SCAN single point (8 atoms, 384 k-points): 40 s on 4 vCPUs (AMD EPYC).", "Together these used 16 vCPU-minutes."]}}